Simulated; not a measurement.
{"formula": "YIn2CrS6", "space_group": "R3", "property": "band gap", "method": {"name": "HSE06, without phonons or spin–orbit coupling", "program": "dft", "known_error": "In our tests on 44 magnetic insulators of 3d metals, HSE06 missed the measured gap, mostly an edge of absorption, by 0.7 eV on average, and was usually too wide."}, "notes": ["Whether the gap is direct is judged in the zone of the magnetic cell, which is twice as large as the crystal's primitive cell and folds its bands.", "HSE06 can open a false gap in a magnetic chalcogenide, pnictide or intermetallic compound of V, Cr, Fe, Co or Ni that is really a metal, or make a real gap far too wide: in one of our tests three times the measured one.", "Excitations within a partly filled d shell can absorb light far below this gap.", "HSE06 with spin–orbit coupling isn't set up here for magnets.", "Spin–orbit coupling, which is left out, may change this gap.", "The remaining notes are on the crystal's structure and ground state.", "r²SCAN can choose the wrong magnetic order, or give one to a crystal that really has none."], "values": {"band_gap_eV": 2.62, "gap_type": "indirect, but nearly direct", "least_direct_gap_eV": 2.64, "band_gap_with_spin_orbit_eV": null}, "structure": {"cell": {"a": 6.528, "c": 17.646}, "sites": [["Y", "3a", 0, 0, 0], ["In", "3a", 0, 0, 0.2007], ["In", "3a", 0, 0, 0.7114], ["Cr", "3a", 0, 0, 0.508], ["S", "9b", 0.0275, 0.6938, 0.1016], ["S", "9b", 0.0488, 0.3772, 0.261]], "relaxed_in": "r²SCAN", "starting_structure": "a calculated one from the Alexandria database"}, "ground_state": {"method": "r²SCAN", "program": "dft", "energy_above_hull_meV_per_atom": 64, "band_gap_eV": 1.95, "magnetic_order": "antiferromagnetic"}, "run_times": {"this_property": ["HSE06 single point with band energies (20 atoms, 18 k-points, bands at 8 k-points, spin-polarised): 1.9 min on 16 vCPUs (AMD EPYC)."]}}